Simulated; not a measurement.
{"title": "Cl* + H* → HCl(g), at the two atoms of one dimer (Si–Cl and Si–H) on otherwise H-covered Si(001)-2×1, strained by +1.5% in its plane", "sort": "recombinative desorption", "process": "epitaxy on Si from the vapour, or its doping, pretreatment or contamination", "equation": "Cl* + H* → HCl(g)", "surface": "H-covered Si(001)-2×1, strained by +1.5% in its plane: rows of dimers, eight to a cell. Each dangling bond bears H, except at the reacting site. The site is the two atoms of one dimer (Si and Si), of which the first bears Cl and the second H. In the equation, * marks a group on the surface.", "series": [{"series": "recombinative desorption, as the strain changes (reaction: Cl* + H* → HCl(g); crystal: Si; face: (001)-2×1; cover of the other sites: H; at the two atoms of one dimer (Si–Cl and Si–H))", "what_changes": "the strain", "here": "strained by +1.5% in its plane"}, {"series": "recombinative desorption, as the reaction changes (crystal: Si; face: (001)-2×1; cover of the other sites: H; site: the two atoms of one dimer; strain: strained by +1.5% in its plane)", "what_changes": "the reaction", "here": "Cl* + H* → HCl(g), at the two atoms of one dimer (Si–Cl and Si–H)"}, {"series": "recombinative desorption, as the cover of the other sites changes (reaction: Cl* + H* → HCl(g); crystal: Si; face: (001)-2×1; strain: strained by +1.5% in its plane; at the two atoms of one dimer (Si–Cl and Si–H))", "what_changes": "the cover of the other sites", "here": "H"}, {"series": "recombinative desorption, as the crystal changes (reaction: Cl* + H* → HCl(g); face: (001)-2×1; cover of the other sites: H; site: the two atoms of one dimer; strain: strained by +1.5% in its plane)", "what_changes": "the crystal", "here": "Si, at the two atoms of one dimer (Si–Cl and Si–H)"}, {"series": "recombinative desorption, as the site changes (reaction: Cl* + H* → HCl(g); crystal: Si; face: (001)-2×1; cover of the other sites: H; strain: strained by +1.5% in its plane)", "what_changes": "the site", "here": "at the two atoms of one dimer (Si–Cl and Si–H)"}], "method": {"slab": "The slab has 7 atomic layers, and was built, before its strain, at the bulk's r²SCAN+rVV10 lattice constants. Its lowest two layers are held, as is the underside's ending of H. The top's reconstruction and cover were chosen, and weren't tested against others. For this record DFT relaxed all but the 64 held atoms of the slab's 160 (Si₁₁₂H₄₇Cl), in a periodic cell of 15.61 by 15.61 Å at 90° (2.44 nm²) that is 25 Å high.", "dft": "Plane-wave PAW DFT in our DFT code, with a cutoff of 510 eV (around which the plane waves fade out), the single k-point (0.25, 0.25), Gaussian smearing of 0.02 eV and a dipole correction. Each gas is one molecule in a box, at the same cutoff. Structures were converged on r²SCAN+rVV10's own forces, to 0.03 eV/Å unless a doubt says otherwise, by our optimiser, in which a learned potential only chooses the next point. Each energy is then a single point with a search for lower electronic states, magnetic ones included. The values in HSE06-D3(BJ), rev-vdW-DF2 and RPBE are such single points on r²SCAN+rVV10's structures, and not those methods' own minima or saddles. RPBE has no dispersion term, so can put a state that dispersion binds, as it does a large adsorbed molecule, far too high.", "search": "Paths were searched with the potential PET-MAD (PET-MAD-S 1.6, learned from r²SCAN without spin), with D3(BJ) added. From 3 choices of reacting atoms it relaxed 95 poses with the bonds half made, tried to climb from 3 of them to saddles, and drove the bonds from 10 other starts, and found 4 paths, repeats included. 2 of the lowest paths were then tried in DFT. The record gives one that runs downhill from the gas if there is one, and otherwise the lowest, preferring those without side reactions. A lower path, or another reaction altogether, may exist.", "clusters": "A value “on a cluster” is the slab's in HSE06-D3(BJ), plus the named method's less HSE06-D3(BJ)'s on H13ClSi9, which is cut from each structure around the reacting atoms, with H on its 12 cut bonds. A gas is its own cluster. Those runs are our DFT code's, all-electron and scalar-relativistic, with the functionals in x2c-TZVPPall with added diffuse functions, and with no counterpoise correction. CCSD(T) is on restricted Hartree–Fock orbitals, with a frozen core and frozen natural orbitals, in x2c-TZVPPall, and MP2 adds the step to x2c-QZVPPall with diffuse functions, without extrapolating. Whatever the cluster leaves out, such as most of a molecule's binding by dispersion, stays the hybrid's. As a test of the cut, the change from r²SCAN+rVV10 to HSE06-D3(BJ) in the reaction energy differs by 0.03 eV between cluster and slab, or 1% of that value.", "zero_point_terms": "They are harmonic, from the vibrations of 8 atoms at and around the reacting bonds, with all the others held. Each is for r²SCAN+rVV10's own states, and needn't suit a method whose value is between others."}, "known_errors": ["This sort of step missed our check against measurements. Against 6 measured barriers to the desorption of H₂ from Si, Ge and diamond, and of HCl and HBr from Ge, with zero-point terms added and the lowest of our mechanisms for each, r²SCAN+rVV10 was off by 0.33 eV on average (15% of their mean size), and too high in 4. On the same structures the error was 0.34 eV (15%) in HSE06-D3(BJ), 0.43 eV (19%) in rev-vdW-DF2, 0.49 eV (21%) in RPBE. Of 8 differences over 0.3 eV between those cases, r²SCAN+rVV10 had the right sign in 8, and was off by 0.63 eV (39%) on average. Most of the references rest on desorption peaks with an assumed prefactor, and are uncertain by about 15%. The largest misses, on diamond, are each for one mechanism. ", "In 94 random steps of this kind, a second search with two to four times the tries found a path more than 0.1 eV lower, or one with no barrier, in 6, where barriers averaged 1.0 eV. Six slower ones hadn't ended, and neither search can find a mechanism that wasn't among its routes.", "On our structures, mostly of non-metals, VASP's single points repeated 133 of r²SCAN+rVV10's barriers to 0.008 eV on average (1% of their mean size), and 159 reaction energies to 0.012 eV (1%). A finer k-mesh moved such values by under 0.01 eV on average (under 1%), and by 0.17 eV at most.", "Energies are electronic ones, extrapolated to no smearing, with no zero-point, thermal or entropy terms and no spin–orbit coupling. They hold for this slab and coverage, and the slab's size wasn't varied for this case."], "doubts": ["Some of these results are doubtful; see the notes after them."], "reacting_bonds": {"site_and_mechanism": "the two groups join and leave", "bonds_to_form": ["Cl160–H159"], "bonds_to_break": ["Si12–H159"], "pairs_that_the_search_drew_together": ["Si11–H159"], "bonds_free_to_break_or_stay": ["Si11–Cl160"]}, "outcome": "No saddle was found. The atoms were dragged into the product's bonding, and fell out of it when they were let go. So as far as it was followed, the step needs only the rise to the products apart. The rest of the way to the gas wasn't calculated.", "values": [{"quantity": "rise with no saddle", "definition": "The energy of the products apart less that of the surface before the step. r²SCAN+rVV10 found no saddle on the way. The other methods didn't test for one.", "eV": {"r²SCAN+rVV10": 3.06, "CCSD(T) on a cluster": 2.95, "HSE06-D3(BJ)": 3.0, "rev-vdW-DF2": 2.81, "RPBE": 2.52, "ωB97M-V on a cluster": 3.12}, "agreement": "The slab's 3 methods with dispersion span 0.25 eV, or 8% of r²SCAN+rVV10's value.", "zero_point_term_to_add_eV": {"r²SCAN+rVV10": -0.08}}, {"quantity": "reaction energy", "definition": "The energy of the products apart less that of the surface before the step. It's negative where the step releases energy. The surface after is the lowest of 3 relaxed forms.", "eV": {"r²SCAN+rVV10": 3.06, "CCSD(T) on a cluster": 2.95, "HSE06-D3(BJ)": 3.0, "rev-vdW-DF2": 2.81, "RPBE": 2.52, "ωB97M-V on a cluster": 3.12}, "agreement": "The slab's 3 methods with dispersion agree on the sign, and span 0.25 eV, or 8% of r²SCAN+rVV10's value. RPBE, without dispersion, has the same sign as r²SCAN+rVV10.", "zero_point_term_to_add_eV": {"r²SCAN+rVV10": -0.08}}], "states": {"about": "All of these are r²SCAN+rVV10's, unless a key names another method. An atom's number is its place in the cell, and a bonded neighbour is any atom within about 1.3 times the sum of the covalent radii, which at a saddle can be a mere contact. Energies count from the surface before the step, with any arriving gas far away. Stiff vibrations are the harmonic ones above 1300 cm⁻¹, of the atoms around the reacting bonds alone. Bader's charges are left out where their basins were doubtful, and on a slab with covalent bonds between like atoms, where their signs can mislead. Löwdin's are on another scale, and are too positive by the electrons that their orbitals miss, as their mean shows. A slab's gap and edges are those of the whole thin slab at its k-points, surface states and underside included, so they aren't the material's own. Those points omit Γ, so they can overstate even the slab's gap, and serve only to compare states. Where a molecule has no bound empty level, its LUMO is a state of its box. The dipole is the whole cell's, and is positive where its positive end is on top.", "in_order": [{"state": "the surface before the step", "is": "a minimum", "energy_eV": 0.0, "lengths_Å": {"Cl160–H159": 3.67, "Si12–H159": 1.49, "Si11–H159": 3.23, "Si11–Cl160": 2.09}, "stiff_vibrations_per_cm": [2161], "bonded_neighbours_Å": {"Si11": "Cl160 2.09, Si23 2.37, Si27 2.37, Si12 2.42", "Si12": "H159 1.49, Si24 2.37, Si28 2.37, Si11 2.42", "H159": "Si12 1.49", "Cl160": "Si11 2.09"}, "loewdin_charges_e": {"Si11": 0.37, "Si12": 0.14, "H159": -0.04, "Cl160": -0.25, "mean of all atoms": 0.04}, "gap_eV": {"r²SCAN+rVV10": 1.81, "HSE06-D3(BJ)": 2.26}, "band_edges_from_the_vacuum_eV": {"r²SCAN+rVV10": {"highest_filled": -5.51, "lowest_empty": -3.71}, "HSE06-D3(BJ)": {"highest_filled": -5.77, "lowest_empty": -3.51}}, "dipole_e_Å": 0.04}, {"state": "the path's start", "is": "a minimum", "energy_eV": 0.0, "lengths_Å": {"Cl160–H159": 3.67, "Si12–H159": 1.49, "Si11–H159": 3.23, "Si11–Cl160": 2.09}}, {"state": "the path's end", "is": "no minimum, but the point to which the atoms were dragged", "energy_eV": 2.96, "lengths_Å": {"Cl160–H159": 1.28, "Si12–H159": 3.58, "Si11–H159": 3.58, "Si11–Cl160": 4.08}}, {"state": "the surface after the step", "is": "a minimum", "bonded_neighbours_Å": {"Si11": "Si12 2.28, Si23 2.34, Si27 2.34", "Si12": "Si11 2.28, Si24 2.38, Si28 2.38"}, "loewdin_charges_e": {"Si11": 0.19, "Si12": -0.13, "mean of all atoms": 0.04}, "gap_eV": {"r²SCAN+rVV10": 1.09, "HSE06-D3(BJ)": 1.47}, "band_edges_from_the_vacuum_eV": {"r²SCAN+rVV10": {"highest_filled": -5.07, "lowest_empty": -3.98}, "HSE06-D3(BJ)": {"highest_filled": -5.24, "lowest_empty": -3.78}}, "dipole_e_Å": 0.12}, {"state": "the leaving gas", "is": "a molecule of HCl", "lengths_Å": {"Cl160–H159": 1.28}, "stiff_vibrations_per_cm": [2970], "bonded_neighbours_Å": {"H159": "Cl160 1.28", "Cl160": "H159 1.28"}, "loewdin_charges_e": {"H159": 0.28, "Cl160": -0.19, "mean of all atoms": 0.05}, "homo_lumo_gap_eV": {"r²SCAN+rVV10": 7.77, "HSE06-D3(BJ)": 8.29}}]}, "structures": {"about": "Positions in Å of the reacting groups and the atoms that hold them, with the vacuum along +z. The slab is periodic in its plane, so two bonded atoms may be printed a cell apart. The minima and saddles are r²SCAN+rVV10's.", "the path's start": "Si11 8.55 7.80 14.85; Si12 10.97 7.80 14.88; Si23 7.92 5.84 13.67; Si24 11.59 5.85 13.68; Si27 7.92 9.76 13.67; Si28 11.59 9.75 13.69; H159 11.44 7.80 16.29; Cl160 7.80 7.80 16.80", "the surface after the step": "Si11 8.86 7.80 14.42; Si12 11.06 7.80 15.02; Si23 7.91 5.79 13.68; Si24 11.58 5.88 13.71; Si27 7.91 9.81 13.68; Si28 11.58 9.73 13.71"}, "notes_on_the_results": {"doubts": ["In at least one state a bare dimer is flat, with opposed spins, where the clean face's are buckled. "]}, "run_times": ["relaxations with the learned potential PET-MAD and D3(BJ) (160 atoms): 23 s on 8 vCPUs (Intel Xeon).", "search for the step's paths with the learned potential PET-MAD and D3(BJ) (160 atoms): 4,484 s on 16 vCPUs (AMD EPYC).", "r²SCAN+rVV10 relaxation in our DFT code, with the learned potential PET-MAD choosing the steps, 4 runs (158 to 160 atoms): 88 to 229 s each on 16 vCPUs (AMD EPYC, Intel Xeon).", "r²SCAN+rVV10 single point in our DFT code, with a search for lower electronic states, 7 runs (158 to 160 atoms): 169 to 391 s each on 16 vCPUs (AMD EPYC, Intel Xeon).", "r²SCAN+rVV10 search for saddles and their ends in our DFT code, with the learned potential PET-MAD choosing the steps (160 atoms): 10,608 s on 16 vCPUs (AMD EPYC).", "r²SCAN+rVV10 relaxation of a molecule in our DFT code, with the learned potential PET-MAD choosing the steps (2 atoms): 30 s on 8 vCPUs (AMD EPYC).", "r²SCAN+rVV10 single point of a molecule in our DFT code, with a search for lower electronic states (2 atoms): 27 s on 8 vCPUs (AMD EPYC).", "rev-vdW-DF2 single point of a molecule in our DFT code, with a search for lower electronic states (2 atoms): 19 s on 8 vCPUs (AMD EPYC).", "RPBE single point of a molecule in our DFT code, with a search for lower electronic states (2 atoms): 11 s on 8 vCPUs (AMD EPYC).", "HSE06-D3(BJ) single point of a molecule in our DFT code, with a search for lower electronic states (2 atoms): 20 s on 8 vCPUs (AMD EPYC).", "rev-vdW-DF2 single point in our DFT code, with a search for lower electronic states, 2 runs (158 to 160 atoms): 89 to 138 s each on 16 vCPUs (AMD EPYC).", "RPBE single point in our DFT code, with a search for lower electronic states, 2 runs (158 to 160 atoms): 66 to 173 s each on 16 vCPUs (AMD EPYC).", "HSE06-D3(BJ) single point in our DFT code, with a search for lower electronic states, 2 runs (158 to 160 atoms): 19 to 20 s each on one H200.", "r²SCAN+rVV10 force constants by finite differences in our DFT code, 2 runs (158 to 160 atoms): 603 to 609 s each on 16 vCPUs (AMD EPYC).", "r²SCAN+rVV10 force constants by finite differences in our DFT code (2 atoms): 36 s on 8 vCPUs (AMD EPYC).", "single points of a molecule or a capped cluster in HSE06-D3(BJ), ωB97M-V, r²SCAN+rVV10, in a triple-zeta basis, in our DFT code, 3 runs (2 to 23 atoms): 4 to 24 s each on 8 vCPUs (AMD EPYC).", "CCSD(T) of a molecule or a capped cluster in a triple-zeta basis, with MP2 in a quadruple-zeta one, in our DFT code, 2 runs (21 to 23 atoms): 120 to 139 s each on 32 vCPUs (AMD EPYC).", "CCSD(T) of a molecule or a capped cluster in a triple-zeta basis, with MP2 in a quadruple-zeta one, in our DFT code (2 atoms): 8 s on 8 vCPUs (AMD EPYC)."]}